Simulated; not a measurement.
{"series": "Crystals of M2(mmp)2(Me)4 (mmp is COCC(C)(C)[O-]; Me is [CH3-])", "what_changes": "the metal M, or the crystal's form", "about": "These values are gathered from the members' own records, and the series may have further members that aren't given here. A pair of members is compared in the methods that have both. The methods disagree on it if two put it in opposite orders, each by more than any stated margin, and it's otherwise too close to tell if one is within that margin. Signs are counted likewise. A percentage is null where the mean size is within the margin. Agreement between methods doesn't show that they're right.", "quantities": [{"quantity": "the static energy of sublimation, in kJ/mol", "methods_and_checks": ["Plane-wave PAW DFT in VASP 6.6.1, at 520 eV, without spin–orbit coupling. rev-vdW-DF2 relaxed the crystal, with its cell and in its starting symmetry unless a mode at Γ proved clearly unstable, and the free molecule. r²SCAN-D4, r²SCAN+rVV10 and, in all but the dearest crystals, PBE0-D4 are single points on those structures. The compound is taken to stay this crystal and to evaporate whole: melting, other crystal forms, the loss of a ligand and decomposition weren't calculated, so a value doesn't show that it can be sublimed. In a check against measurements, rev-vdW-DF2 met our marks for enthalpies and temperatures, but missed our mark for changes between like compounds. They're mostly halides, carbonyls, cyclopentadienyls and β-diketonates, with no amide or alkoxide. Some vibrations, single points and gases' shapes were redone after its first scores. On 69 measured crystals the enthalpy's mean error was 13% in rev-vdW-DF2, 13% in r²SCAN-D4, 19% in r²SCAN+rVV10 and 11% in PBE0-D4, with biases of +8%, +3%, +17% and +3%. Part of that is the measurements', as two of one compound differ by 13% on average, in the 39 that have several. In rev-vdW-DF2 the change between 92 like pairs was off by 14 kJ/mol (81% of its mean size), with the right sign in 40 of the 53 changes of 10 kJ/mol or more. On 29, the kelvins at which a measured pressure is reached were off by 8%, 12%, 8% and 12%, in that order of methods, and the pressures by a mean 1.0, 1.6, 1.0 and 1.7 powers of ten. For the 16 metal-organics, hypothetical packings included, log10 of the calculated pressure over the measured one averaged +1.2, +1.9, +0.1 and +2.4, and 9 M(acac)3's entropies of sublimation were 12 to 20% too high, which r²SCAN+rVV10's high enthalpies offset. Hypothetical packings were off by 24% in 25 enthalpies and 15% in 6 temperatures, in rev-vdW-DF2. The worst temperature, ZrBr4's, was off by -44%."], "members": [{"member": "Ga2(mmp)2(Me)4 in P2_1/c, hypothetical, packed as its analogue in COD 4339028", "rev-vdW-DF2": 118.0, "r²SCAN-D4": 110.4, "r²SCAN+rVV10": 124.7, "PBE0-D4": 105.4}, {"member": "In2(mmp)2(Me)4 in P2_1/c, COD 4339028", "rev-vdW-DF2": 120.5, "r²SCAN-D4": 110.2, "r²SCAN+rVV10": 127.2, "PBE0-D4": 106.1}], "agreement": {"margin": 2.0, "all methods": {"on_each_member's_sign": {"agree": 2, "disagree": 0}, "on_each_pair's_order": {"agree": 0, "disagree": 0, "too_close_to_tell": 1}}, "r²SCAN-D4 against rev-vdW-DF2": {"on_each_member's_sign": {"agree": 2, "disagree": 0}, "on_each_pair's_order": {"agree": 0, "disagree": 0, "too_close_to_tell": 1}, "mean_difference": -8.95, "mean_absolute_difference_as_percent_of_the_mean_size": 7.5, "mean_absolute_difference_in_changes_between_members_as_percent_of_their_mean_size": 108.0}, "r²SCAN+rVV10 against rev-vdW-DF2": {"on_each_member's_sign": {"agree": 2, "disagree": 0}, "on_each_pair's_order": {"agree": 1, "disagree": 0}, "mean_difference": 6.7, "mean_absolute_difference_as_percent_of_the_mean_size": 5.6, "mean_absolute_difference_in_changes_between_members_as_percent_of_their_mean_size": 0.0}, "PBE0-D4 against rev-vdW-DF2": {"on_each_member's_sign": {"agree": 2, "disagree": 0}, "on_each_pair's_order": {"agree": 0, "disagree": 0, "too_close_to_tell": 1}, "mean_difference": -13.5, "mean_absolute_difference_as_percent_of_the_mean_size": 11.3, "mean_absolute_difference_in_changes_between_members_as_percent_of_their_mean_size": 72.0}}}, {"quantity": "the temperature at which the crystal's vapour pressure is 133 Pa, in K", "methods_and_checks": ["Plane-wave PAW DFT in VASP 6.6.1, at 520 eV, without spin–orbit coupling. rev-vdW-DF2 relaxed the crystal, with its cell and in its starting symmetry unless a mode at Γ proved clearly unstable, and the free molecule. r²SCAN-D4, r²SCAN+rVV10 and, in all but the dearest crystals, PBE0-D4 are single points on those structures. The compound is taken to stay this crystal and to evaporate whole: melting, other crystal forms, the loss of a ligand and decomposition weren't calculated, so a value doesn't show that it can be sublimed. Every method shares rev-vdW-DF2's harmonic vibrations. The crystal has no thermal expansion or disorder, which overstates the entropy of sublimation and the pressure. The gas is ideal, with one conformer and any mirror image. Above its melting point the real pressure is the liquid's, which is lower. In a check against measurements, rev-vdW-DF2 met our marks for enthalpies and temperatures, but missed our mark for changes between like compounds. They're mostly halides, carbonyls, cyclopentadienyls and β-diketonates, with no amide or alkoxide. Some vibrations, single points and gases' shapes were redone after its first scores. On 69 measured crystals the enthalpy's mean error was 13% in rev-vdW-DF2, 13% in r²SCAN-D4, 19% in r²SCAN+rVV10 and 11% in PBE0-D4, with biases of +8%, +3%, +17% and +3%. Part of that is the measurements', as two of one compound differ by 13% on average, in the 39 that have several. In rev-vdW-DF2 the change between 92 like pairs was off by 14 kJ/mol (81% of its mean size), with the right sign in 40 of the 53 changes of 10 kJ/mol or more. On 29, the kelvins at which a measured pressure is reached were off by 8%, 12%, 8% and 12%, in that order of methods, and the pressures by a mean 1.0, 1.6, 1.0 and 1.7 powers of ten. For the 16 metal-organics, hypothetical packings included, log10 of the calculated pressure over the measured one averaged +1.2, +1.9, +0.1 and +2.4, and 9 M(acac)3's entropies of sublimation were 12 to 20% too high, which r²SCAN+rVV10's high enthalpies offset. Hypothetical packings were off by 24% in 25 enthalpies and 15% in 6 temperatures, in rev-vdW-DF2. The worst temperature, ZrBr4's, was off by -44%."], "members": [{"member": "Ga2(mmp)2(Me)4 in P2_1/c, hypothetical, packed as its analogue in COD 4339028", "rev-vdW-DF2": 382.0, "r²SCAN-D4": 356.0, "r²SCAN+rVV10": 405.0, "PBE0-D4": 339.0}, {"member": "In2(mmp)2(Me)4 in P2_1/c, COD 4339028", "rev-vdW-DF2": 393.0, "r²SCAN-D4": 358.0, "r²SCAN+rVV10": 416.0, "PBE0-D4": 344.0}], "agreement": {"margin": 5.0, "all methods": {"on_each_member's_sign": {"agree": 2, "disagree": 0}, "on_each_pair's_order": {"agree": 0, "disagree": 0, "too_close_to_tell": 1}}, "r²SCAN-D4 against rev-vdW-DF2": {"on_each_member's_sign": {"agree": 2, "disagree": 0}, "on_each_pair's_order": {"agree": 0, "disagree": 0, "too_close_to_tell": 1}, "mean_difference": -30.5, "mean_absolute_difference_as_percent_of_the_mean_size": 7.9, "mean_absolute_difference_in_changes_between_members_as_percent_of_their_mean_size": 81.8}, "r²SCAN+rVV10 against rev-vdW-DF2": {"on_each_member's_sign": {"agree": 2, "disagree": 0}, "on_each_pair's_order": {"agree": 1, "disagree": 0}, "mean_difference": 23.0, "mean_absolute_difference_as_percent_of_the_mean_size": 5.9, "mean_absolute_difference_in_changes_between_members_as_percent_of_their_mean_size": 0.0}, "PBE0-D4 against rev-vdW-DF2": {"on_each_member's_sign": {"agree": 2, "disagree": 0}, "on_each_pair's_order": {"agree": 0, "disagree": 0, "too_close_to_tell": 1}, "mean_difference": -46.0, "mean_absolute_difference_as_percent_of_the_mean_size": 11.9, "mean_absolute_difference_in_changes_between_members_as_percent_of_their_mean_size": 54.5}}}]}